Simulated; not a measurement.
{"formula": "NaP15", "space_group": "P-1", "property": "refractive index and optical absorption", "method": {"name": "r²SCAN+rVV10 by independent particles, moved to HSE06's gap, without excitons, local fields, phonons or spin–orbit coupling", "program": "dft", "known_error": "In our tests on 54 crystals with direct gaps over 1.2 eV, it missed the refractive index measured below the gap by 3% on average, while Abbe numbers were about a quarter too high, and absorption near the edge was often only half the measured."}, "notes": ["Local fields would lower the index and the absorption most for light polarised perpendicular to its layers. In our tests on four layered semiconductors, that index less the one within the layers was 0.2 to 0.6 too high, so a large birefringence may be half the real one, and a small one many times too small or of the wrong sign.", "The onsets share the error of HSE06's gap. In our tests on 150 semiconductors to which it gave 1 to 4 eV, HSE06 missed the measured gap by 0.3 eV on average, and was up to about 1 eV too narrow in ionic ones.", "Coordinates of k are in the reciprocal axes of the conventional cell.", "The remaining notes are on the crystal's structure and ground state.", "The gap in r²SCAN+rVV10 is typically 20 to 30% too narrow, by our tests."], "values": {"refractive_index_at_long_wavelengths": 2.94, "electronic_permittivity": 8.63, "refractive_index_at_589_nm": 3.31, "refractive_index_at_589_nm_by_polarisation": {"at 50° from c": 3.09, "at 42° from c": 3.22, "at 44° from b": 3.6}, "birefringence_at_long_wavelengths": 0.341, "birefringence_at_589_nm": 0.512, "abbe_number": null, "onset_of_direct_absorption_at_1_per_μm_eV": 2.32, "onset_above_band_gap_eV": 0.28, "onset_of_direct_absorption_at_10_per_μm_eV": 2.63, "direct_absorption_at_589_nm_per_μm": 0, "efficiency_of_an_ideal_solar_cell_0.5_μm_thick_by_direct_absorption_percent": 14.2}, "structure": {"cell": {"a": 6.965, "b": 9.101, "c": 11.546, "alpha": 92.58, "beta": 100.03, "gamma": 106.96}, "sites": [["Na", "2i", 0.2109, 0.2113, 0.4985], ["P", "2i", 0.0122, 0.3392, 0.9037], ["P", "2i", 0.0221, 0.4446, 0.3361], ["P", "2i", 0.0193, 0.9013, 0.1614], ["P", "2i", 0.1073, 0.9133, 0.3515], ["P", "2i", 0.1054, 0.758, 0.7959], ["P", "2i", 0.2147, 0.5945, 0.2312], ["P", "2i", 0.2582, 0.4796, 0.6703], ["P", "2i", 0.2859, 0.8635, 0.6662], ["P", "2i", 0.3074, 0.9883, 0.0942], ["P", "2i", 0.3119, 0.4533, 0.8631], ["P", "2i", 0.3382, 0.6885, 0.9326], ["P", "2i", 0.3487, 0.8082, 0.3556], ["P", "2i", 0.3765, 0.2377, 0.1354], ["P", "2i", 0.4656, 0.0804, 0.7726], ["P", "2i", 0.4937, 0.7152, 0.6716]], "relaxed_in": "r²SCAN+rVV10", "starting_structure": "a calculated one from the Materials Project"}, "ground_state": {"method": "r²SCAN+rVV10", "program": "dft", "energy_above_hull_meV_per_atom": 0, "magnetic_order": "none"}, "notes_on_the_results": {"notes": ["Every transition is moved up by 0.52 eV, which makes the least direct gap 2.18 eV, as in HSE06. The band gap in HSE06 is 2.04 eV, and without phonons nothing is absorbed between the two.", "The transition across r²SCAN+rVV10's least direct gap, at a point near k = (−0.45, 0.62, 0.11), is forbidden or nearly so: its Kane energy 2|p|²/m is under 0.01 eV. The first transition at that point whose mean Kane energy is 1 eV or more lies 1.38 eV higher.", "Some polarisation reaches 1 per μm at 2.29 eV, and at 2.42 eV all of them do, a spread of 0.13 eV. The first polarisation lies nearly perpendicular to the ab plane and the last at 43° from b, 89° apart.", "Up to 9 eV, the mean ε₂, smoothed, has a peak of 16 at 5.6 eV.", "The mean index rises by 0.4859 from 656 to 486 nm, for an Abbe number of 4.8, which doesn't count, since the crystal absorbs at or near those wavelengths.", "Sunlight (AM1.5G) offers 13.7 mA/cm² above the band gap of 2.04 eV, of which a film 500 nm thick on a mirror, with no reflection at its front, absorbs 8.9 by direct transitions. With only the radiative loss of a perfect absorber with that gap, a film's efficiency would be 14.2%."]}, "run_times": {"this_property": ["HSE06 single point with band energies (32 atoms, 18 k-points, bands at 10 k-points): 67 s on 32 vCPUs (AMD EPYC).", "r²SCAN+rVV10 single point with independent-particle optics, 2 runs (32 atoms, 24 k-points): 25 s (1 k-point for the optics, 52 empty bands) and 4.8 min (129 empty bands) on 16 vCPUs (AMD EPYC).", "Together these used 2.0 vCPU-hours."]}}